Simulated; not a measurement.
{"molecule": "InMe2(vinyl)", "what": "The cross section and rate for the ionisation of dimethyl(vinyl)indium by electrons, with its polarisability, in the gas", "formula": "C4H9In", "ligands": {"Me": "methyl", "vinyl": "vinyl"}, "about": "Each species is calculated as one molecule in vacuum, in its lowest form found. Molecules are chosen to fill series, and some have never been made.", "series": ["The ions of MMe2(vinyl), in the gas", "The ions of InMe2X, in the gas", "The ions of InMeₙ(vinyl), in the gas", "The ions of InMe₃₋ₙ(vinyl)ₙ, in the gas"], "method": {"structure": "The lowest form found of the neutral, a singlet, from starts that the learned potential OrbMol-v2 proposed. It was relaxed in ωB97X-D3(BJ), in PySCF.", "cross_section": "The binary-encounter-Bethe (BEB) model of Kim and Rudd (Phys. Rev. A 50, 3954), a formula with no fitted constant, on the binding and kinetic energies of Hartree–Fock orbitals from PySCF 2.15.1. Those are in def2-TZVP. The level with the largest share (80%) of the orbital that ωB97X-D3(BJ)'s ion lacks is moved to ωB97M-V's vertical ionisation energy, as is any that lies above that, and the others keep Hartree–Fock's energies, which are often too deep. The rates depend strongly on those levels, so they're rougher than the peak. It's the total over all the ions that a collision gives, but leaves out excitation followed by autoionisation. Orbitals of like energies are listed together. Atoms beyond Ne have that basis uncontracted, and SBKJC core potentials, after Huo and Kim (Chem. Phys. Lett. 319, 576). Ionisation from those cores is left out.", "on_G₀W₀'s_levels": "The same sum, on ωB97X-D3(BJ)'s orbitals in that basis, with their binding energies from PySCF's G₀W₀ (density-fitted, by analytic continuation), and with no level moved. Each estimates a band of the photoelectron spectrum, without spin–orbit coupling, though beyond about 20 eV a real band often breaks up into satellites. Levels that DFT puts deeper than 40 eV only keep DFT's energies, and are marked so. A level's make-up is Löwdin's, in the free atoms' orbitals.", "dipole_and_polarisability": "ωB97M-V without its VV10 term, in PySCF, with all electrons in x2c-TZVPPall and diffuse functions. The polarisability is the electronic part alone, from the dipole in small static fields."}, "checks_against_measurements": ["On 13 measured peak cross sections of main-group molecules (etchants, CO2 and halides of Si, Ga, Ge and Sn), BEB on Hartree–Fock's levels is off by a mean of 1.54 Å² (20.6%), and it misses the limits that were set beforehand (20% in values, 50% in their differences, and 85% of those with the right sign). Its mean signed error is -9.8%, and its largest is 3.71 Å². Its differences between related molecules are 38% off, and 10 of the 11 that are clearly not zero have the right sign. On those 13, BEB on G₀W₀'s levels is off by 22.7%, and misses the limits too. On 7 more (alcohols, oxides of nitrogen and C2H2), which are too few to judge, the two are off by 12.5% and 20.6%, or 16.1% and 19.5% with a rough value for SiMe4.", "The rates, and the cross sections away from the peak, aren't checked.", "On 240 measured photoelectron bands up to 20 eV, of 50 small closed-shell molecules with no metal (matched in order), G₀W₀ is off by a mean of 0.24 eV (1.6%) and at most 1.0 eV, which passes the limit of 3% that was set beforehand. On 58 measured first bands of closed shells, many with heavy atoms, G₀W₀ is off by a mean of 0.15 eV (1.3%) and at most 0.5 eV, which passes the limit of 3% that was set beforehand. Radicals' aren't checked.", "On 16 measured polarisabilities (of hydrides, halides, three metallocenes and OsO4), ωB97M-V is off by a mean of 0.31 Å³ (3.6%), which passes the limit of 6% that was set beforehand, as do its trends. It had no case like this one, so this counts as unchecked."], "vertical_ionisation_energy_eV": {"ωB97M-V": 9.12, "PBE0-D3(BJ)": 8.85, "r²SCAN-D4": 8.67, "B2GP-PLYP-D3(BJ)": 9.03, "CCSD(T)": 9.14}, "Hartree–Fock_orbitals_[binding_eV,kinetic_eV,electrons]": [[9.8, 31.4, 2], [10.0, 25.3, 2], [10.0, 33.8, 2, "moved to the ionisation energy"], [13.2, 25.8, 2], [14.5, 25.7, 8], [15.1, 31.6, 2], [16.7, 26.2, 2], [20.5, 34.4, 2], [24.4, 41.2, 4], [26.9, 88.9, 2], [27.4, 116.7, 8], [28.0, 72.5, 2], [96.6, 89.6, 6], [143.9, 59.7, 2], [305.0, 436.0, 8]], "BEB_cross_section_Å²": {"10 eV": 0.164, "12 eV": 1.08, "15 eV": 2.58, "20 eV": 5.97, "30 eV": 10.6, "50 eV": 14.5, "70 eV": 15.2, "100 eV": 14.8, "200 eV": 11.8, "500 eV": 7.02, "1000 eV": 4.3}, "its_peak": {"eV": 73, "Å²": 15.2}, "BEB_rate_coefficient_for_Maxwellian_electrons_m³_per_s": {"kT = 2 eV": {"value": 5.1e-16, "with_the_methods'_highest_and_lowest_ionisation_energies": [5.1e-16, 5.8e-16]}, "kT = 3 eV": {"value": 3.7e-15, "with_the_methods'_highest_and_lowest_ionisation_energies": [3.7e-15, 4e-15]}, "kT = 5 eV": {"value": 2.2e-14, "with_the_methods'_highest_and_lowest_ionisation_energies": [2.2e-14, 2.3e-14]}, "kT = 10 eV": {"value": 1.1e-13, "with_the_methods'_highest_and_lowest_ionisation_energies": [1.1e-13, 1.1e-13]}}, "on_G₀W₀'s_levels": {"G₀W₀_levels_[binding_eV,kinetic_eV,electrons,make-up]": [[9.4, 33.8, 4, "72% C 2p"], [10.0, 27.4, 2, "96% C 2p"], [12.6, 27.7, 2, "54% C 2p, 26% H 1s"], [13.7, 26.1, 8, "59% C 2p, 37% H 1s"], [13.9, 32.0, 2, "65% C 2p, 21% H 1s"], [15.4, 26.4, 2, "67% C 2p, 25% H 1s"], [18.4, 35.6, 2, "31% H 1s, 31% C 2s"], [21.5, 46.0, 4, "43% C 2s, 35% H 1s"], [23.5, 101.0, 4, "76% In 4d"], [23.8, 120.8, 4, "99% In 4d"], [24.0, 106.1, 2, "84% In 4d"], [24.1, 62.8, 2, "47% C 2s, 30% In 4d"], [84.5, 89.9, 6, "100% In 4p", "DFT's"], [127.6, 60.5, 2, "98% In 4s", "DFT's"], [279.1, 435.5, 8, "99% C 1s", "DFT's"]], "BEB_cross_section_Å²": {"10 eV": 0.187, "12 eV": 1.09, "15 eV": 2.94, "20 eV": 6.65, "30 eV": 11.8, "50 eV": 15.9, "70 eV": 16.7, "100 eV": 16.1, "200 eV": 12.8, "500 eV": 7.63, "1000 eV": 4.66}, "its_peak": {"eV": 72, "Å²": 16.7}, "BEB_rate_coefficient_for_Maxwellian_electrons_m³_per_s": {"kT = 2 eV": 5.5e-16, "kT = 3 eV": 4.1e-15, "kT = 5 eV": 2.5e-14, "kT = 10 eV": 1.2e-13}, "agreement": "Its first level, at 9.35 eV, is 2% above ωB97M-V's vertical ionisation energy without its spin–orbit shift. Its peak is 9% above that on Hartree–Fock's levels, and its rate at kT = 3 eV is 9% above theirs."}, "in_ωB97M-V": {"dipole_moment_D": 0.19, "mean_polarisability_Å³": 13.3}, "atoms_in_ωB97X-D3(BJ)_Å": "In 0.000 0.000 0.000; C 1.994 -0.717 -0.355; H 2.750 0.064 -0.187; H 2.093 -1.080 -1.391; H 2.219 -1.567 0.310; C -1.717 -1.262 -0.282; H -1.649 -2.153 0.364; H -2.658 -0.740 -0.052; H -1.765 -1.618 -1.324; C -1.630 2.420 0.869; C -0.375 2.000 0.651; H -1.867 3.441 1.203; H -2.496 1.761 0.723; H 0.432 2.727 0.822", "run_times": ["ωB97X-D3(BJ) relaxations of a neutral species, with its vibrations, and its single points in four functionals and with spin–orbit coupling, and its ions at that structure, its Hartree–Fock orbitals and its dipole in small fields, in PySCF (14 atoms): 274 s on 8 vCPUs (AMD EPYC).", "ωB97X-D3(BJ) single points of a neutral and its cation, with the neutral's Hartree–Fock orbitals and G0W0 levels, in PySCF (14 atoms): 62 s on 4 vCPUs (Intel Xeon)."]}